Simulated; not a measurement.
{"formula": "NaFeV2O7", "space_group": "C2", "property": "magnetic ordering temperature, exchange couplings and magnons", "method": {"name": "r²SCAN+U (U = 2.5 eV on Fe and 1 eV on V) fit to collinear orders' energies, with a classical Monte Carlo", "program": "The DFT code and UppASD 6.0.2", "known_error": "On oxides and fluorides with a U it was mostly too low, and came within a quarter of the measured ordering temperature for 7 of 9 in our first test but only 1 of 11 in a second, where it gave 0.1 to 2 times the measured one, and it was far too high for a ferromagnetic iodide."}, "notes": ["These values belong to the calculated collinear order, which may well not be the real one, and another order would have others.", "The couplings are from the energies of collinear orders, with the relaxed crystal held. 10 runs were made, in cells of up to 22 atoms. The k-meshes have 32 to 45 points.", "They are fitted to E = −Σ J e·e over pairs of unit vectors, so a positive J favours parallel spins. There are 5 couplings, out to 7.7 Å, which take in those of longer bonds. They have as many terms as there are energies, so nothing tests the fit.", "The model leaves out anisotropy, which can hold a collinear order against a small gain.", "The Curie–Weiss temperature is much rougher than an ordering temperature, and can have the wrong sign where couplings compete.", "A coupling's neighbours are the number of such pairs that an atom of its first site has, on average.", "With the same couplings, quantum spins S would have mean-field and Curie–Weiss temperatures (S + 1)/S times as large as these classical ones.", "With a U the couplings and magnons may still be too strong. Classical spins order too low, which can hide that in the temperature.", "The remaining notes are on the crystal's structure and ground state.", "In our tests on oxides, the gap in r²SCAN with a U missed measured ones by 0.5 eV on average, and was about as often too wide as too narrow.", "r²SCAN+U can choose the wrong magnetic order, or give one to a crystal that really has none."], "caution": "Some of these results are doubtful; see the notes after them.", "structure": {"cell": {"a": 7.147, "b": 8.405, "c": 4.789, "beta": 102.88}, "sites": [["Na", "2a", 0, 0, 0], ["Fe", "2a", 0, 0.3876, 0], ["V", "4c", 0.2102, 0.7293, 0.4153], ["O", "2b", 0, 0.8137, 0.5], ["O", "4c", 0.121, 0.212, 0.2771], ["O", "4c", 0.1547, 0.5524, 0.2515], ["O", "4c", 0.2214, 0.3603, 0.8119]], "relaxed_in": "r²SCAN+U (U = 2.5 eV on Fe and 1 eV on V)", "starting_structure": "a calculated one from the Open Quantum Materials Database"}, "values": {"neel_temperature_K": null, "mean_field_temperature_K": null, "curie_weiss_temperature_K": -34, "model_keeps_the_order": false, "magnon_bandwidth_meV": null, "mean_spins_with_what_they_induce_μB": {"Fe": 5.0}, "chief_couplings": [{"pair": "Fe–Fe", "distance_Å": 4.79, "neighbours": 2, "spins": "opposed", "J_meV": -1.69}, {"pair": "Fe–Fe", "distance_Å": 5.52, "neighbours": 4, "spins": "opposed", "J_meV": -0.75}, {"pair": "Fe–Fe", "distance_Å": 6.76, "neighbours": 4, "spins": "parallel", "J_meV": -0.61}, {"pair": "Fe–Fe", "distance_Å": 7.15, "neighbours": 2, "spins": "parallel", "J_meV": -0.04}, {"pair": "Fe–Fe", "distance_Å": 7.67, "neighbours": 2, "spins": "opposed", "J_meV": -0.02}]}, "ground_state": {"method": "r²SCAN+U", "program": "dft", "energy_above_hull_meV_per_atom": 1, "magnetic_order": "antiferromagnetic"}, "notes_on_the_results": {"notes": ["All of one atom's couplings add up to: Fe +3.92 meV. In such a sum each counts as positive where it favours this order. In the model, parallel spins lie 6.4 meV per spin above this order, with the structure held.", "Cooled in UppASD, the model ends in a spiral or canted state, 0.30 meV per spin below this order. That gain is 13.1% of the cooled state's energy. In that state the Fe–Fe pairs at 5.52 Å that are opposed in this order have a mean cosine of −0.59, and the Fe–Fe pairs at 6.76 Å that are parallel in this order have a mean cosine of −0.14.", "In a classical Monte Carlo (UppASD) the cooled state orders at 8.4 K, against 17 K in mean field. Since that state isn't the collinear order that was calculated, neither of its temperatures is given as a value."]}, "run_times": {"this_property": ["r²SCAN+U single point, 4 runs (22 atoms, 36 k-points, spin-polarised): 53 to 60 s each on 4 vCPUs (Intel Xeon), summing to 3.8 min.", "r²SCAN+U single point, 6 runs (22 atoms, spin-polarised): from 6 s (32 k-points) to 20 s (36 k-points) on 16 vCPUs, summing to 80 s.", "UppASD, classical Heisenberg Monte Carlo temperature scan with the model's ground state (2 spins and 14 couplings per cell, supercells of some thousands of spins): 65 s on 16 vCPUs (AMD EPYC).", "Together these used 54 vCPU-minutes."]}}